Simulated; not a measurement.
{"formula": "La2Pa2O7", "space_group": "Fd-3m", "property": "refractive index and optical absorption", "method": {"name": "r²SCAN by independent particles, moved to HSE06's gap, without excitons, local fields, phonons or spin–orbit coupling", "program": "dft", "known_error": "In our tests on 54 crystals with direct gaps over 1.2 eV, it missed the refractive index measured below the gap by 3% on average, while Abbe numbers were about a quarter too high, and absorption near the edge was often only half the measured."}, "notes": ["The onsets share the error of HSE06's gap. In our three tests on gaps that end in an empty f level, HSE06 without spin–orbit coupling lay 0 to 1.1 eV above the measured optical gap.", "The remaining notes are on the crystal's structure and ground state.", "Few compounds of Pa have been made, so a missing competing phase is likelier than usual.", "The ground state's two gaps alone don't show whether spin–orbit coupling has inverted the bands.", "Where empty 5f levels set the gap, that in r²SCAN can be far narrower than a hybrid functional's, and we haven't tested it against measurement.", "With spin–orbit coupling a gap in r²SCAN is usually too narrow, unless the bands are inverted, so it needn't be nearer the real one than the gap without."], "caution": "Some of these results are doubtful; see the notes after them.", "values": {"refractive_index_at_long_wavelengths": 2.71, "electronic_permittivity": 7.32, "refractive_index_at_589_nm": 1.37, "abbe_number": null, "onset_of_direct_absorption_at_1_per_μm_eV": 1.13, "onset_above_band_gap_eV": 0.09, "onset_of_direct_absorption_at_10_per_μm_eV": 1.44, "direct_absorption_at_589_nm_per_μm": 5.5, "efficiency_of_an_ideal_solar_cell_0.5_μm_thick_by_direct_absorption_percent": 29.7}, "structure": {"origin_choice": 2, "cell": {"a": 11.115}, "sites": [["La", "16c", 0, 0, 0], ["Pa", "16d", 0.5, 0.5, 0.5], ["O", "8a", 0.125, 0.125, 0.125], ["O", "48f", 0.4001, 0.125, 0.125]], "relaxed_in": "r²SCAN", "starting_structure": "a calculated one from the Alexandria database"}, "ground_state": {"method": "r²SCAN", "program": "dft", "energy_above_hull_meV_per_atom": 0, "magnetic_order": "none"}, "notes_on_the_results": {"notes": ["Every transition is moved up by 0.61 eV, which makes the least direct gap 1.04 eV, as in HSE06. That is also its band gap.", "The transition across r²SCAN's least direct gap, at Γ, is forbidden or nearly so: its Kane energy 2|p|²/m is under 0.01 eV. No transition at that point up to 3.0 eV higher has a mean Kane energy of 1 eV.", "Up to 8 eV, the mean ε₂, smoothed by 0.1 eV, has 5 peaks, of which the lowest in energy and the most prominent are 14 at 1.6 eV, 2.7 at 3.3 eV, 5.0 at 6.2 eV and 5.3 at 7.2 eV.", "Light of 589 nm lies above the direct gap, so the index there is the real part of a complex one, which we haven't tested and which can change fast with the wavelength. The index rises by 1.7599 from 656 to 486 nm, for an Abbe number of 0.2, which doesn't count, since the crystal absorbs at or near those wavelengths.", "Sunlight (AM1.5G) offers 46.1 mA/cm² above the band gap of 1.04 eV, of which a film 500 nm thick on a mirror, with no reflection at its front, absorbs 43.2. With only the radiative loss of a perfect absorber with that gap, a film's efficiency would be 29.7%. That is as uncertain as the absorption near the edge.", "The shift exceeds the gap that it corrects, so the strength of the absorption near the edge is uncertain. If p, d or f levels of Pa form a band edge, spin–orbit coupling mixes them, which can brighten a weak or forbidden transition, though not one that parity forbids. r²SCAN misplaces the f levels of La and Pa, so the transitions from or to them are unreliable.", "Spin–orbit coupling, which is left out, narrows the least direct gap by 0.23 eV, and may move the onsets by as much. The absorption at 589 nm could then be much stronger."]}, "run_times": {"this_property": ["HSE06 single point (22 atoms, 4×4×4 k-mesh): 91 s on 16 vCPUs (Intel Xeon).", "r²SCAN single point with independent-particle optics (22 atoms, 5×5×5 k-mesh, 257 bands, k·p interpolation between the k-points): 60 s on 4 vCPUs (AMD EPYC).", "r²SCAN single point with independent-particle optics (22 atoms, 5×5×5 k-mesh, 1 k-point for the optics, 122 empty bands): 20 s on 4 vCPUs (AMD EPYC).", "Together these used 30 vCPU-minutes."]}}